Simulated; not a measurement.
{"formula": "Y2ZrN3", "space_group": "I4/mmm", "property": "plasma frequency and Fermi velocity", "method": {"name": "r²SCAN", "program": "The DFT code and BoltzTraP2 26.3.1", "known_error": "In our tests on 28 metals, its plasma frequencies missed the measured ones by 13% in the median and were mostly too high, most of all in the magnets Fe and FeSn, at 1.7 and 2.6 times the measured."}, "notes": ["BoltzTraP2 interpolated the bands from 244 irreducible k-points. The sums over the Fermi surface are at 300 K, without spin–orbit coupling. The plasma frequency is Drude's, unscreened. All electrons are taken to have one mean free path λ, which isn't calculated. Correlations that make electrons heavier are left out."], "caution": "The crystal's structure or ground state is in some doubt; see the notes after the results.", "structure": {"cell": {"a": 3.384, "c": 14.302}, "sites": [["Y", "4e", 0, 0, 0.3352], ["Zr", "2a", 0, 0, 0], ["N", "2b", 0, 0, 0.5], ["N", "4e", 0, 0, 0.1592]], "relaxed_in": "r²SCAN", "starting_structure": "a calculated one from the Alexandria database"}, "values": {"plasma_frequency_eV": 5.2, "rms_fermi_velocity_1e5_m_per_s": 8.78, "resistivity_times_mean_free_path_1e-16_ohm_m2": 16.2, "lowest_plasma_frequency_eV": 4.99, "highest_plasma_frequency_eV": 5.3, "resistivity_times_mean_free_path_along_best_axis_1e-16_ohm_m2": 15.4, "resistivity_times_mean_free_path_along_worst_axis_1e-16_ohm_m2": 17.9}, "ground_state": {"method": "r²SCAN", "program": "dft", "energy_above_hull_meV_per_atom": 33, "magnetic_order": "none"}, "notes_on_the_results": {"notes": ["The plasma frequency is 5.30 eV in the ab plane and 4.99 along c, with a root mean square of 5.20. On their own k-mesh, these sums have 0.18 states per eV and atom at the Fermi level.", "The resistivity times λ is 15.4 × 10⁻¹⁶ Ω m² in the ab plane and 17.9 along c, with a harmonic mean of 16.2.", "The remaining notes are on the crystal's structure and ground state.", "Another structure of this formula, one from OQMD in space group P-3m1, lies 27 meV per atom below the crystal."]}, "run_times": {"this_property": ["r²SCAN single point with band energies, 3 runs (6 atoms, 512 k-points): from 14 s (bands at 108 k-points) to 19 s (bands at 320 k-points) on 4 vCPUs (AMD EPYC), summing to 51 s.", "BoltzTraP2, band interpolation and Boltzmann transport, 2 runs (6 atoms, 2 bands): 9 s (108 irreducible k-points) and 9 s (244 irreducible k-points) on 4 vCPUs (AMD EPYC).", "Together these used 4.6 vCPU-minutes."]}}